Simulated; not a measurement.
{"formula": "Ni3S2", "space_group": "R32", "property": "shifts of the vibrations at Γ with pressure", "method": {"name": "harmonic modes at Γ, from force constants by perturbation theory in r²SCAN, in cells with 2% less and more volume, with the shape and atoms relaxed", "program": "The DFT code, with our own scripts for the modes and their slopes", "known_error": "In our only test on a metal, Sb, the slope was nearly twice the measured one, while in 14 insulators without moments, half of 62 measured slopes, all under 10 cm⁻¹ per GPa, were met within 0.4."}, "notes": ["A Grüneisen parameter is −d ln ν/d ln V, and a slope is that times the frequency over the bulk modulus, both at zero pressure and 0 K.", "In our tests on 20 non-magnetic metals in r²SCAN, 1.5 times the k-points along each axis changed the highest line's Grüneisen parameter by 3% or less in 18, and by 10 and 14% in the other two.", "In our tests, two codes' Grüneisen parameters differed by up to 0.15 for lines above 170 cm⁻¹, and mostly by up to 0.4 for those from 90 to 150, and none under 90 was compared.", "The k-points can move a metal's low modes far: in our tests a denser mesh raised one by half in one metal, and made a large imaginary one real in another."], "caution": "Some of these results are doubtful; see the notes after them.", "values": {"highest_mode_slope_cm-1_per_GPa": 5.2, "highest_mode_gruneisen_parameter": 2.0, "least_gruneisen_parameter_of_modes_from_50_cm-1": 1.23, "modes": [{"frequency_cm-1": 193, "symmetry": "A2", "allowed_in": "infrared", "gruneisen_parameter": 1.56, "slope_cm-1_per_GPa": 2.2, "kinetic_energy_and_motion": "Ni 100%"}, {"frequency_cm-1": 206, "symmetry": "E", "allowed_in": "Raman and infrared", "gruneisen_parameter": 1.53, "slope_cm-1_per_GPa": 2.3, "kinetic_energy_and_motion": "Ni 95%"}, {"frequency_cm-1": 215, "symmetry": "A1", "allowed_in": "Raman", "gruneisen_parameter": 1.34, "slope_cm-1_per_GPa": 2.1, "kinetic_energy_and_motion": "Ni 63%, S 37%"}, {"frequency_cm-1": 238, "symmetry": "E", "allowed_in": "Raman and infrared", "gruneisen_parameter": 1.56, "slope_cm-1_per_GPa": 2.7, "kinetic_energy_and_motion": "Ni 76%, S 24%"}, {"frequency_cm-1": 303, "symmetry": "A2", "allowed_in": "infrared", "gruneisen_parameter": 1.23, "slope_cm-1_per_GPa": 2.7, "kinetic_energy_and_motion": "S 73%, Ni 27%; stretches Ni–S"}, {"frequency_cm-1": 306, "symmetry": "E", "allowed_in": "Raman and infrared", "gruneisen_parameter": 2.16, "slope_cm-1_per_GPa": 4.8, "kinetic_energy_and_motion": "S 71%, Ni 29%; stretches Ni–S"}, {"frequency_cm-1": 341, "symmetry": "A1", "allowed_in": "Raman", "gruneisen_parameter": 1.61, "slope_cm-1_per_GPa": 4.0, "kinetic_energy_and_motion": "S 63%, Ni 37%; stretches Ni–S"}, {"frequency_cm-1": 357, "symmetry": "E", "allowed_in": "Raman and infrared", "gruneisen_parameter": 2.0, "slope_cm-1_per_GPa": 5.2, "kinetic_energy_and_motion": "S 74%, Ni 26%; stretches Ni–S"}], "bulk_modulus_GPa": 138, "percent_change_of_axes_for_1_percent_of_volume": {"a": 0.3, "c": 0.39}}, "structure": {"cell": {"a": 5.676, "c": 7.06}, "sites": [["Ni", "9d", 0.7449, 0, 0], ["S", "6c", 0, 0, 0.2455]], "relaxed_in": "r²SCAN", "starting_structure": "a measured one from the Crystallography Open Database"}, "measured": ["The measured highest Raman-active phonon that isn't an LO mode is 350 cm⁻¹, at room temperature, by Raman spectroscopy, on a sulphurised nickel electrode (Haghverdi Khamene et al., ChemSusChem, 2026).", "A measured frequency includes anharmonicity, which a harmonic one leaves out, and a mode that the measurement doesn't see can lie higher."], "ground_state": {"method": "r²SCAN", "program": "dft", "energy_above_hull_meV_per_atom": 0, "magnetic_order": "none"}, "notes_on_the_results": {"notes": ["If it's really a metal, free electrons largely hide the infrared lines.", "A separate calculation of its harmonic spectrum, by frozen waves, found no imaginary mode at its own wavevectors."]}, "run_times": {"this_property": ["r²SCAN relaxation in a fixed cell, 5 runs (5 atoms, 1,372 k-points): from 8 s (2 steps) to 13 s (4 steps) on 16 vCPUs (AMD EPYC), summing to 46 s.", "r²SCAN DFPT Γ-point phonons with their ground state, 3 runs (5 atoms, 1,372 k-points): 4.3 to 4.9 min each on 16 vCPUs (AMD EPYC), summing to 14 min.", "Together these used 3.9 vCPU-hours."]}}